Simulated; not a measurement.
{"formula": "MnGa2Se3S", "space_group": "P1", "property": "relaxed structure and formation energy", "method": {"name": "r²SCAN", "program": "dft", "known_error": "On compounds other than oxides and halides in our tests, it missed measured formation enthalpies by 0.06 eV per atom and volumes by 1.6% on average. Its competing phases and elements may have used one too. Put on one zero, their energies agreed within 0.13 meV per atom in nine of ten, but about one magnetic run in fifty ended in another state."}, "notes": ["A learned potential took the relaxation's first steps, and DFT finished it. No distortion of lower symmetry was looked for, except any that an order of spins or orbitals brings, so the crystal may be unstable against one.", "The hull is built from a list of measured and predicted phases of these elements, in the same method. Most of those were relaxed by a learned potential and then loosely by DFT, which in a few left the potential's cell as it was.", "In our tests the cohesive energies of 22 transition metals missed by 0.4 eV per atom on average, and a compound carries its elements' errors in proportion.", "A label such as Ga1 counts that element's sites, in the structure's order.", "Our list of phases has no other structure of this formula, so none was compared.", "Its gap is called direct or indirect in the zone of the magnetic cell, which is twice as large as the crystal's primitive cell and folds its bands.", "r²SCAN can choose the wrong magnetic order, or give one to a crystal that really has none."], "caution": "Some of these results are doubtful; see the notes after them.", "structure": {"cell": {"a": 5.617, "b": 5.674, "c": 6.647, "alpha": 115.18, "beta": 114.21, "gamma": 90.54}, "sites": [["Mn", "1a", 0, 0, 0], ["Ga", "1a", 0.2412, 0.7315, 0.4869], ["Ga", "1a", 0.4842, 0.4854, 0.9931], ["Se", "1a", 0.104, 0.5861, 0.7231], ["Se", "1a", 0.6048, 0.1196, 0.7238], ["Se", "1a", 0.8573, 0.8676, 0.2614], ["S", "1a", 0.372, 0.3828, 0.2475]], "relaxed_in": "r²SCAN", "before_relaxation": {"source": "a calculated one from the Open Quantum Materials Database", "space_group": "P1", "cell": {"a": 5.647, "b": 5.672, "c": 6.706, "alpha": 114.95, "beta": 114.04, "gamma": 90.58}, "sites": [["Mn", "1a", 0, 0, 0], ["Ga", "1a", 0.2418, 0.7297, 0.4878], ["Ga", "1a", 0.4841, 0.4843, 0.9962], ["Se", "1a", 0.1002, 0.5859, 0.726], ["Se", "1a", 0.6102, 0.1201, 0.7259], ["Se", "1a", 0.8586, 0.8721, 0.2629], ["S", "1a", 0.3705, 0.3747, 0.2483]]}}, "values": {"formation_energy_eV_per_atom": -0.818, "energy_above_hull_meV_per_atom": 4, "cohesive_energy_eV_per_atom": 3.6, "band_gap_eV": 2.16, "gap_is_direct": false, "least_direct_gap_eV": 2.18, "density_g_per_cm3": 4.51, "volume_Å3_per_atom": 24.35, "magnetic_order": "antiferromagnetic", "kind_of_order_is_decided_in_this_method": true, "net_moment_μB_per_formula_unit": 0.0, "dimensions_of_bonding": 3, "is_polar": true, "nearest_neighbours_Å": {"Ga–S": 2.3, "Ga–Se": 2.41, "Mn–S": 2.42}, "neighbours": {"Mn": "1 S at 2.42 Å and 3 Se (2 at 2.54 and 1 at 2.55 Å) [MnSSe₃ tetrahedron, angles 106 to 113°]", "Ga1 and Ga2": "1 S at 2.30 Å and 3 Se at 2.41 to 2.42 Å [GaSSe₃ tetrahedron, angles 105 to 117°]", "Se1, Se2 and Se3": "2 Ga at 2.41 to 2.42 Å and 1 Mn at 2.54 to 2.55 Å", "S": "2 Ga at 2.30 Å and 1 Mn at 2.42 Å"}, "shortest_distances_of_other_pairs_Å": {"Ga–Ga": 3.79, "Mn–Ga": 3.8}, "lowest_mixture_of_other_formulas": [{"formula": "Ga2Se3", "space_group": "Cc", "share_of_atoms": 0.714, "formation_energy_eV_per_atom": -0.704, "structure_is_from": "the Materials Project"}, {"formula": "MnS", "space_group": "F-43m", "share_of_atoms": 0.286, "formation_energy_eV_per_atom": -1.12, "structure_is_from": "the Materials Project"}], "energy_above_that_mixture_meV_per_atom": 4}, "notes_on_the_results": {"notes": ["Through its 3 Se and 1 S, Mn shares corners with 8 Ga. Through its 3 Se and 1 S, each Ga shares corners with 4 Mn and 4 Ga (Ga–S/Se–Ga 108 to 111°).", "The formation energy is relative to antiferromagnetic δ-Mn (lower in r²SCAN than its usual form), α-Ga, trigonal Se and orthorhombic S₈.", "The MnS in the mixture lies 45 meV per atom below its usual form, which is in space group Fm-3m (COD 9008675).", "The relaxed crystal is itself among the listed phases, one from OQMD.", "Without a U, the gap in r²SCAN of a compound with moments on an open d shell can be several times too narrow."]}, "run_times": {"relaxation_and_ground_state": ["The learned potential PET-OMat, first guess at the structure, which DFT may not use (7 atoms): 9 s on 4 vCPUs (AMD EPYC).", "r²SCAN single point, 2 runs (7 atoms, 4×4×4 k-mesh, spin-polarised): 20 s (light settings) and 25 s on 4 vCPUs (AMD EPYC).", "r²SCAN single point, 10 runs (spin-polarised): from 7 s (14 atoms, 32 k-points, light settings) to 39 s (14 atoms, 140 k-points) on 16 vCPUs (AMD EPYC), summing to 2.5 min.", "r²SCAN relaxation (7 atoms, 4×4×4 k-mesh, spin-polarised, 5 steps): 15 s on 16 vCPUs (AMD EPYC).", "r²SCAN single point with band energies, 2 runs (14 atoms, 140 k-points, spin-polarised): 49 s (bands at 29 k-points) and 80 s (bands at 133 k-points) on 16 vCPUs (AMD EPYC).", "Together these used 82 vCPU-minutes."]}}